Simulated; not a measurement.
{"series": "Core levels after a step on β-Si₃N₄(0001) with 6.0 NH₂ and 6.0 NH per nm²: SiL₄ binds at N–H and loses L as HL", "what_changes": "the ligand L", "about": "These values are gathered from the members' own records, and the series may have further members that aren't given here. A pair of members is compared in the methods that have both. The methods disagree on it if two put it in opposite orders, each by more than any stated margin, and it's otherwise too close to tell if one is within that margin. Signs are counted likewise. A percentage is null where the mean size is within the margin. Agreement between methods doesn't show that they're right.", "quantities": [{"quantity": "Si 2p3/2 binding energy from the clean face's vacuum level, in eV", "methods_and_checks": ["Plane-wave PAW DFT in VASP 6.6.1, as the difference of total energies with and without a core hole, corrected on a surface for the hole's periodic images. Each functional takes the same structure, which r²SCAN+rVV10 in our DFT code relaxed, mostly from a learned potential's proposal. Each element's binding energies are tied to one measured line, so the functionals' agreement on their size shows little, and it's their changes between members that test them. The runs have a frozen core, and on our test molecules r²SCAN's 2p shifts of Al, Si, P and S were on average 6 to 7% larger than all-electron PySCF's, by up to 0.6 eV, and some metals' were off by as large a share or more. A small shift whose initial- and final-state parts nearly cancel can be off by a larger one. A member with unlike atoms of an element gives the sort that its note names. Unless the quantity names an element, that atom can be of another element from one member to the next, as the one that binds comes first. Outside metals each face has its own zero, its vacuum level, so a change of binding energy between faces includes that of their potentials, and spectra wouldn't show it as it stands. Members can differ in their site and coverage, and their own records have the known errors."], "members": [{"member": "Cl", "note": "2p3/2 of Si in Cl3Si, bonded to 3 Cl, and to N of the surface; its sort is unchecked against measurements", "r²SCAN": 107.38, "HSE06": 107.46, "PBEsol": 107.15}, {"member": "I", "note": "2p3/2 of Si in I3Si, bonded to 3 I, and to N of the surface; its sort is unchecked against measurements", "r²SCAN": 106.64, "HSE06": 106.77, "PBEsol": 106.51}, {"member": "OEt", "note": "2p3/2 of Si in C6H15O3Si, bonded to 3 O, and to N of the surface; its sort is unchecked against measurements", "r²SCAN": 106.07, "HSE06": 106.1, "PBEsol": 105.91}], "agreement": {"margin": 0.1, "all methods": {"on_each_member's_sign": {"agree": 3, "disagree": 0}, "on_each_pair's_order": {"agree": 3, "disagree": 0}}, "HSE06 against r²SCAN": {"on_each_member's_sign": {"agree": 3, "disagree": 0}, "on_each_pair's_order": {"agree": 3, "disagree": 0}, "mean_difference": 0.08, "mean_absolute_difference_as_percent_of_the_mean_size": 0.1, "mean_absolute_difference_in_changes_between_members_as_percent_of_their_mean_size": 7.6}, "PBEsol against r²SCAN": {"on_each_member's_sign": {"agree": 3, "disagree": 0}, "on_each_pair's_order": {"agree": 3, "disagree": 0}, "mean_difference": -0.173, "mean_absolute_difference_as_percent_of_the_mean_size": 0.2, "mean_absolute_difference_in_changes_between_members_as_percent_of_their_mean_size": 7.6}}}, {"quantity": "shift from the substrate's own line, of a surface atom that the species has changed, in eV", "methods_and_checks": ["Plane-wave PAW DFT in VASP 6.6.1, as the difference of total energies with and without a core hole, corrected on a surface for the hole's periodic images. Each functional takes the same structure, which r²SCAN+rVV10 in our DFT code relaxed, mostly from a learned potential's proposal. Each element's binding energies are tied to one measured line, so the functionals' agreement on their size shows little, and it's their changes between members that test them. The runs have a frozen core, and on our test molecules r²SCAN's 2p shifts of Al, Si, P and S were on average 6 to 7% larger than all-electron PySCF's, by up to 0.6 eV, and some metals' were off by as large a share or more. A small shift whose initial- and final-state parts nearly cancel can be off by a larger one. A member with unlike atoms of an element gives the sort that its note names. Unless the quantity names an element, that atom can be of another element from one member to the next, as the one that binds comes first. Outside metals each face has its own zero, its vacuum level, so a change of binding energy between faces includes that of their potentials, and spectra wouldn't show it as it stands. Members can differ in their site and coverage, and their own records have the known errors."], "members": [{"member": "Cl", "note": "1s of surface N bonded to H and Si, and to Si of the species; its sort is unchecked against measurements", "r²SCAN": 1.26, "HSE06": 1.27, "PBEsol": 1.2}, {"member": "I", "note": "1s of surface N bonded to H and Si, and to Si of the species; its sort is unchecked against measurements", "r²SCAN": 1.21, "HSE06": 1.22, "PBEsol": 1.15}, {"member": "OEt", "note": "1s of surface N bonded to H and Si, and to Si of the species; its sort is unchecked against measurements", "r²SCAN": 1.04, "HSE06": 1.03, "PBEsol": 0.97}], "agreement": {"margin": 0.1, "all methods": {"on_each_member's_sign": {"agree": 3, "disagree": 0}, "on_each_pair's_order": {"agree": 2, "disagree": 0, "too_close_to_tell": 1}}, "HSE06 against r²SCAN": {"on_each_member's_sign": {"agree": 3, "disagree": 0}, "on_each_pair's_order": {"agree": 2, "disagree": 0, "too_close_to_tell": 1}, "mean_difference": 0.00333, "mean_absolute_difference_as_percent_of_the_mean_size": 0.9, "mean_absolute_difference_in_changes_between_members_as_percent_of_their_mean_size": 9.1}, "PBEsol against r²SCAN": {"on_each_member's_sign": {"agree": 3, "disagree": 0}, "on_each_pair's_order": {"agree": 2, "disagree": 0, "too_close_to_tell": 1}, "mean_difference": -0.0633, "mean_absolute_difference_as_percent_of_the_mean_size": 5.4, "mean_absolute_difference_in_changes_between_members_as_percent_of_their_mean_size": 4.5}}}]}